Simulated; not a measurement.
{"formula": "GaAl3N4", "space_group": "P-43m", "property": "orbital make-up of the electronic states", "method": {"name": "r²SCAN, with Löwdin's projections of the states", "program": "our DFT code", "known_error": "In our tests on 61 crystals, our DFT code and VASP agreed within 0.05 eV on a centre and 1 point on a share nine times in ten, but another choice of orbitals often changes a share by 10 to 60% of itself, and typically moves a centre by 0.1 eV, or by 0.3 for an early metal's d and 0.7 for a metal's p."}, "notes": ["Our DFT code projects the states on free atoms' orbitals, made orthogonal by Löwdin's method, and our own script averages over energy, so counts and shares are approximate.", "A shell's centre is the mean energy of the middle 80% of its filled states, over all its element's atoms, and its marks are the means around their 10% and 90% points. Its count includes its share of the bonds, so a formally empty shell has one too.", "What a shell has below the lowest energy that is counted, as in the 2s bands of N, O and F, is left out, so its count can be short.", "Energies are from the valence-band top, and states are counted down to −12 eV, or −17 for Ga 4s. A shell may have gaps between its marks, so its centre is a mean and needn't be a level. Weight in a distant band can pull a mark far out, and the centre too.", "The shares of the highest filled and the lowest empty state are means over any states that are degenerate with them. Those within 0.3 eV can differ, since a flatter band nearby can outweigh that state.", "The rest of the states lies in shells that aren't named, such as most elements' outer s, or in no orbital, as between the atoms.", "The remaining notes are on the crystal's structure and ground state.", "The gap in r²SCAN is typically 20 to 30% too narrow, by our tests."], "caution": "The crystal's structure or ground state is in some doubt; see the notes after the results.", "structure": {"cell": {"a": 4.401}, "sites": [["Ga", "1a", 0, 0, 0], ["Al", "3c", 0, 0.5, 0.5], ["N", "4e", 0.2555, 0.2555, 0.2555]], "relaxed_in": "r²SCAN", "starting_structure": "a calculated one from the Open Quantum Materials Database"}, "values": {"filled_shells": {"Ga 4s": {"electrons_per_atom": 0.7, "centre_eV": -6.74, "lower_mark_eV": -14.7, "upper_mark_eV": -2.8}, "Ga 4p": {"electrons_per_atom": 1.0, "centre_eV": -2.7, "lower_mark_eV": -5.1, "upper_mark_eV": -0.7}, "Al 3p": {"electrons_per_atom": 0.8, "centre_eV": -2.84, "lower_mark_eV": -5.3, "upper_mark_eV": -1.0}, "N 2p": {"electrons_per_atom": 4.5, "centre_eV": -2.24, "lower_mark_eV": -5.0, "upper_mark_eV": -0.5}}, "shares_within_0.3_eV_of_the_valence_band_top_percent": {"N 2p": 92, "Ga 4p": 2, "Al 3p": 2, "the rest": 3}, "shares_within_0.3_eV_of_the_conduction_band_bottom_percent": {"Al 3p": 43, "Ga 4p": 16, "N 2p": 3, "Ga 4s": 2, "the rest": 36}, "shares_of_the_highest_filled_state_percent": {"N 2p": 94, "Ga 4p": 2, "the rest": 4}, "shares_of_the_lowest_empty_state_percent": {"Al 3p": 50, "Ga 4p": 16, "N 2p": 2, "the rest": 32}}, "ground_state": {"method": "r²SCAN", "program": "our DFT code", "energy_above_hull_meV_per_atom": 20, "magnetic_order": "none"}, "notes_on_the_results": {"notes": ["The remaining notes are on the crystal's structure and ground state.", "Another structure of this formula, one from Alexandria in space group Pmn2_1, lies 18 meV per atom below the crystal."]}, "run_times": {"this_property": ["Our DFT code, r²SCAN single point with density of states (8 atoms, 6×6×6 k-mesh, 13×13×13 k-mesh for the density of states): 10 s on 4 vCPUs (AMD EPYC)."]}}